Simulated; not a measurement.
{"formula": "Mn(SO4)2", "space_group": "R3", "property": "band gap and magnetic moments under pressure", "method": {"name": "r²SCAN+U (U = 1.7 eV on Mn), from cells of slightly less and more volume with the shape and atoms relaxed, at 0 K", "program": "dft", "known_error": "In our tests of r²SCAN on nine mostly stiff crystals without moments, the gap's dE/d ln V was on average 1.0 eV from the measured one and its dE/dP 7 meV per GPa, though a soft crystal's error per GPa can be many times that, and those tests say nothing of a magnet's slopes."}, "notes": ["The remaining notes are on the crystal's structure and ground state.", "In our tests on oxides, the gap in r²SCAN with a U missed measured ones by 0.5 eV on average, and was about as often too wide as too narrow.", "r²SCAN+U can choose the wrong magnetic order, or give one to a crystal that really has none."], "values": {"gap_slope_with_pressure_meV_per_GPa": 107, "gap_slope_with_log_volume_eV": -5.36, "least_direct_gap_slope_with_log_volume_eV": -5.14, "log_moment_slope_with_log_volume": 0.95, "hydrostatic_bulk_modulus_GPa": 50.1}, "structure": {"cell": {"a": 7.951, "c": 21.943}, "sites": [["Mn", "3a", 0, 0, 0], ["Mn", "3a", 0, 0, 0.1986], ["Mn", "3a", 0, 0, 0.508], ["S", "9b", 0, 0.7117, 0.6054], ["S", "9b", 0.0046, 0.3013, 0.1057], ["O", "9b", 0.0179, 0.2152, 0.0461], ["O", "9b", 0.0412, 0.838, 0.9415], ["O", "9b", 0.0841, 0.8607, 0.2501], ["O", "9b", 0.0942, 0.8651, 0.5556], ["O", "9b", 0.14, 0.6862, 0.3282], ["O", "9b", 0.1675, 0.4419, 0.4359], ["O", "9b", 0.1962, 0.4417, 0.8183], ["O", "9b", 0.2126, 0.4363, 0.1235]], "relaxed_in": "r²SCAN+U (U = 1.7 eV on Mn)", "starting_structure": "a calculated one from the Materials Project"}, "ground_state": {"method": "r²SCAN+U", "program": "dft", "energy_above_hull_meV_per_atom": 46, "band_gap_eV": 0.9, "magnetic_order": "ferromagnetic"}, "notes_on_the_results": {"notes": ["With 2% less and more volume (steps of 0.02 in ln V), and the shape and atoms relaxed, in the same magnetic order, the pressure changes by +1.08 and −0.93 GPa, which is a bulk modulus of 50.1 GPa. Each 1% of volume changes a by 0.34% and c by 0.32%.", "The r²SCAN+U gap changes by +106 meV when squeezed and by −109 meV when stretched, so dE/d ln V is −5.36 eV and dE/dP is 107.0 meV per GPa.", "The least direct gap changes by +101 meV when squeezed and by −104 meV when stretched, so its dE/d ln V is −5.14 eV and its dE/dP is 102.5 meV per GPa.", "The integral of the spin density's size, which is 0.35 μB per atom, changes by −1.78% when squeezed and by +2.03% when stretched, so d ln m/d ln V is 0.95. The net moment doesn't change."]}, "run_times": {"this_property": ["r²SCAN+U relaxation in a fixed cell, 5 runs (33 atoms, 100 k-points, spin-polarised): from 57 s (2 steps) to 3.3 min (6 steps) on 16 vCPUs (Intel Xeon), summing to 9.7 min.", "r²SCAN+U single point with band energies, 3 runs (33 atoms, 100 k-points, bands at 19 k-points, spin-polarised): 45 to 52 s each on 16 vCPUs (Intel Xeon), summing to 2.5 min.", "Together these used 3.2 vCPU-hours."]}}